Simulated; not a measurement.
{"formula": "BaFeSi4O10", "space_group": "P4/ncc", "property": "relaxed structure and ground state", "method": {"name": "r²SCAN+U (U = 2.5 eV on Fe)", "program": "dft", "in_general": "The crystal is relaxed with density functional theory in a plane-wave PAW code, using r²SCAN+U, with spin. That is r²SCAN, a meta-GGA functional, with Dudarev's U of 1.4 eV on Ti, 1 eV on V, 1 eV on Cr, 1.7 eV on Mn, 2.5 eV on Fe, 2.3 eV on Co, 2.4 eV on Ni, 2.7 eV on Mo and 3 eV on W. DFT starts from a learned potential's guess (PET-MAD or PET-OMat) where that lies near the starting structure, and from the starting structure too where the guess goes far. A few collinear magnetic orders are tried wherever a moment survives, and the relaxation keeps the starting symmetry unless such an order, or an order of the orbitals, lowers it. All this is at 0 K, for perfectly ordered crystals, without zero-point energy, spin–orbit coupling or long-range dispersion forces. Each U acts on the metal's d orbitals, made orthogonal to its neighbours' orbitals. Shinagawa et al. fitted the values to oxides' enthalpies and cathodes' voltages (2026, arXiv:2611.35542), and we refitted V's and Fe's to measured enthalpies, since theirs act on other orbitals and are too strong on these. With a U the d electrons can settle in several states. So where a magnetic ion's electrons have a choice of orbitals, or a magnet has little or no gap, the DFT code searches for the lowest state within the cell. Where its orbitals have less symmetry than the crystal, the atoms are free to follow. Bonding puts some charge into orbitals that are formally empty, most often under 0.4 of an electron for each orbital and spin, but up to about 0.75 in those that point at the anions around trivalent or tetravalent Mn or Ni. So a d shell's printed occupations add up to more than its ion's count, by about 0.3 for a divalent ion in an oxide, 1 for a trivalent one, 2 for a tetravalent one, and 2 to 4.5 where it is formally empty.", "caveats": ["The reference energies of O₂, F₂, Cl₂ and each metal with a U, and most values of U, were fitted to measured formation enthalpies, which may have included this crystal's.", "Iron's U was chosen here to suit measured enthalpies, one measured voltage and the measured band gap of Fe₂O₃."]}, "caution": "Some of these results are doubtful; see the notes after them.", "structure": {"origin_choice": 2, "cell": {"a": 7.553, "c": 16.181}, "sites": [["Ba", "4b", 0.75, 0.25, 0], ["Fe", "4c", 0.25, 0.25, 0.0926], ["Si", "16g", 0.0174, 0.0666, 0.3456], ["O", "8f", 0.529, 0.471, 0.25], ["O", "16g", 0.0035, 0.2204, 0.863], ["O", "16g", 0.0236, 0.1134, 0.0902]], "relaxed_in": "r²SCAN+U (U = 2.5 eV on Fe)", "starting_structure": "a measured one from the Crystallography Open Database", "before_relaxation": {"space_group": "P4/ncc", "origin_choice": 2, "cell": {"a": 7.516, "c": 16.077}, "sites": [["Ba", "4b", 0.75, 0.25, 0], ["Fe", "4c", 0.25, 0.25, 0.092], ["Si", "16g", 0.0191, 0.0646, 0.3452], ["O", "8f", 0.5258, 0.4742, 0.25], ["O", "16g", 0.0025, 0.2223, 0.8623], ["O", "16g", 0.0254, 0.1085, 0.09]]}}, "values": {"volume_Å3_per_atom": 14.42, "density_g_per_cm3": 3.35, "formation_energy_eV_per_atom": -2.995, "band_gap_eV": 3.62, "least_direct_gap_eV": 3.9, "magnetic_order": "ferromagnetic", "net_spin_moment_μB_per_formula_unit": 4.0, "largest_atomic_spin_moment_μB": 3.45}, "measured": ["Measured at an unlisted temperature: a = 7.516 Å and c = 16.077 Å (Hazen and Burnham, American Mineralogist 59, 1166, 1974; COD 9000418). The relaxed volume is 1.6% larger. In the measured cell, the relaxed fractional coordinates put every atom within 0.04 Å of its measured place."], "notes_on_the_results": {"notes": ["Relaxed BaFeSi₄O₁₀: space group P4/ncc, 64 atoms in the primitive cell, 14.42 Å³ per atom, 3.35 g/cm³", "Neighbours: Ba has 8 O (4 at 2.73 and 4 at 2.94 Å) [4 more O at 3.55 Å]. Fe has 4 O at 2.00 Å [FeO₄ square]. Si has 4 O at 1.59 to 1.64 Å [SiO₄ tetrahedron, angles 106 to 115°]. O1 has 2 Si at 1.61 Å (177° apart). O2 has 2 Si at 1.63 and 1.64 Å (151° apart) and 1 Ba at 2.94 Å. O3 has 1 Si at 1.59 Å, 1 Fe at 2.00 Å (Si–O–Fe 133°) and 1 Ba at 2.73 Å. The shortest Si–Si distance is 3.16 Å, Fe–Si 3.29 Å and Ba–Si 3.50 Å.", "Formation energy: −2.995 eV per atom, from bcc Ba (space group Im-3m), Fe's fitted energy, Si (space group Fd-3m) and O₂'s fitted energy.", "Magnetism: undecided, since the lowest states are too close to rank with confidence. One has opposed spins and no net moment, and the results here are for another, which is ferromagnetic, with a net moment of 4.00 μB per formula unit (μ₀M = 0.202 T). The moments within atomic spheres, whose radii are about 0.4 of each atom's shortest bond and so grow with it, are Fe 3.45, O3 0.04 μB.", "No state is clearly lower than this one, of those found from seven collinear starts. On the structure relaxed from parallel spins, rougher runs with fewer k-points give the states these energies in meV per Fe, by the share of Fe–Fe pairs that are opposed: none at 6.12 Å and all at 7.38 Å, −0.1; half at 6.12 Å and half at 7.38 Å, 0.0; parallel, 0; all at 6.12 Å and all at 7.38 Å, +0.1. With the full k-points, and relaxed only where that promised a gain, the best other state lies 0.1 meV per Fe lower. That is within these runs' error, and here parallel spins are shown. The gap depends on the order: in r²SCAN+U and on the same k-points, the other state, with opposed spins and no net moment, has a gap that is 0.17 eV wider. The list leaves out further states, from +0.1 up.", "Occupations of the d shells' natural orbitals, out of 1 for each spin, with U = 2.5 eV on Fe: Fe, majority 1.00 × 3, 0.99, 0.97 and minority 0.91, 0.16, 0.05, 0.03 × 2.", "These electrons may settle in several states, and this is the lowest that a search found in this cell.", "Band gap (r²SCAN+U): 3.62 eV, from the top of the valence bands at Γ in the minority spin to the bottom of the conduction bands at Γ in the other. The least direct gap within one spin is 3.90 eV, at Γ."]}, "run_times": {"this_calculation": ["The learned potential PET-OMat, first guess at the structure, which DFT may not use (64 atoms): 10 s on 4 vCPUs (AMD EPYC).", "r²SCAN+U single point, 12 runs (spin-polarised): from 11 s (64 atoms, 8 k-points, light settings) to 43 s (128 atoms, 4 k-points, light settings) on 16 vCPUs (AMD EPYC), summing to 4.9 min.", "r²SCAN+U single point (64 atoms, 8 k-points, light settings): 12 s on 4 vCPUs (AMD EPYC).", "r²SCAN+U search for the lowest filling of the orbitals, 2 runs (64 atoms, 4 k-points, spin-polarised, light settings): 48 s to 2.2 min each on 4 vCPUs (AMD EPYC).", "r²SCAN+U relaxation (64 atoms, 18 k-points, spin-polarised, 5 steps): 39 s on 16 vCPUs (AMD EPYC).", "r²SCAN+U single point with band energies, 2 runs (64 atoms, 75 k-points, spin-polarised): 42 s (bands at 3 k-points) and 66 s (bands at 16 k-points) on 16 vCPUs (AMD EPYC).", "Together these used 2.2 vCPU-hours."]}}